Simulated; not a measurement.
{"formula": "La2N2Se", "space_group": "C2/c", "property": "Seebeck coefficient against doping and temperature", "of": {"carriers": "electrons"}, "method": {"name": "Boltzmann equation at a constant relaxation time, on HSE06's bands with spin–orbit coupling, as our own script fitted them to its levels and r²SCAN's", "program": "The DFT code and BoltzTraP2 26.3.1", "known_error": "In our tests on 16 doped crystals with gaps under 1 eV in r²SCAN, it missed 66 measured coefficients by 20 μV/K in the median, and nine in ten by under 70."}, "notes": ["BoltzTraP2 interpolated the bands from 507 k-points that symmetry leaves distinct, and misses further points near the edges by about 3 meV.", "Each mass is that of one parabolic band with as many electrons and the same conductivity or Seebeck coefficient.", "The values without an axis are for grains of all orientations side by side. In so low a symmetry the axes are the conductivity's principal ones, which are found anew at each doping and temperature.", "While one sign of carrier conducts, the coefficient depends on how the relaxation time changes with energy, and not on its length. The second set of values has scattering in proportion to the density of states, which in doped crystals missed measurements by more, nearly always falling short, and sometimes had the wrong sign.", "Doping only moves the Fermi level in the static crystal's bands, which is crude at 10²¹ per cm³. Phonon drag and polarons are left out, and whether the crystal can be so doped or so heated isn't calculated."], "caution": "Some of these results are doubtful; see the notes after them.", "values": {"net_doping_per_cm3": [1e+18, 1e+19, 1e+20, 1e+21], "seebeck_coefficient_microvolt_per_K": {"300 K": [-425, -249, -157, -76], "600 K": [-636, -442, -269, -127], "900 K": [-711, -524, -333, -159]}, "seebeck_coefficient_with_scattering_by_density_of_states_microvolt_per_K": {"300 K": [-324, -138, 2, -33], "600 K": [-462, -267, -96, -47], "900 K": [-554, -361, -176, -70]}, "seebeck_coefficient_by_axis_microvolt_per_K": {"best conducting": {"300 K": [-439, -265, -169, -71], "600 K": [-643, -448, -271, -119], "900 K": [-717, -521, -328, -150]}, "second": {"300 K": [-418, -241, -152, -80], "600 K": [-634, -440, -271, -134], "900 K": [-698, -530, -340, -168]}, "third": {"300 K": [-404, -224, -130, -87], "600 K": [-617, -424, -260, -139], "900 K": [-716, -525, -336, -170]}}, "conductivity_over_relaxation_time_1e18_per_ohm_m_s": {"300 K": [0.062, 0.59, 4.6, 34], "600 K": [0.042, 0.42, 3.9, 32], "900 K": [0.035, 0.34, 3.4, 30]}, "conductivity_over_relaxation_time_by_axis_1e18_per_ohm_m_s": {"best conducting": {"300 K": [0.089, 0.87, 7.5, 58], "600 K": [0.068, 0.67, 6.4, 53], "900 K": [0.056, 0.56, 5.5, 47]}, "second": {"300 K": [0.055, 0.52, 3.7, 28], "600 K": [0.036, 0.35, 3.2, 27], "900 K": [0.03, 0.29, 2.9, 26]}, "third": {"300 K": [0.043, 0.39, 2.5, 16], "600 K": [0.023, 0.23, 2.0, 16], "900 K": [0.019, 0.18, 1.8, 16]}}, "undoped_seebeck_coefficient_microvolt_per_K": {"900 K": 38}, "undoped_seebeck_coefficient_with_scattering_by_density_of_states_microvolt_per_K": {"900 K": -283}, "undoped_seebeck_coefficient_by_axis_microvolt_per_K": {"best conducting": {"900 K": 482}, "second": {"900 K": -547}, "third": {"900 K": -421}}, "undoped_conductivity_over_relaxation_time_1e18_per_ohm_m_s": {"900 K": 0.0052}, "undoped_conductivity_over_relaxation_time_by_axis_1e18_per_ohm_m_s": {"best conducting": {"900 K": 0.0087}, "second": {"900 K": 0.0051}, "third": {"900 K": 0.002}}, "undoped_carriers_of_each_sign_per_cm3": {"900 K": 7.2e+16}, "fermi_level_above_the_conduction_band_bottom_eV": {"300 K": [-0.05, 0.01, 0.1, 0.24], "600 K": [-0.21, -0.08, 0.04, 0.22], "900 K": [-0.4, -0.22, -0.03, 0.18]}, "conductivity_mass_in_electron_masses": {"300 K": [0.45, 0.48, 0.62, 0.83], "600 K": [0.67, 0.67, 0.73, 0.87], "900 K": [0.81, 0.82, 0.84, 0.95]}, "seebeck_mass_in_electron_masses": {"300 K": [0.59, 0.67, 1.4, 2.6], "600 K": [1.5, 1.6, 1.8, 2.4], "900 K": [2.0, 2.0, 2.0, 2.2]}, "highest_power_factor_over_relaxation_time_1e10_W_per_m_K2_s": {"300 K": 20, "600 K": 52, "900 K": 75}, "doping_at_that_power_factor_per_cm3": {"300 K": 9e+20, "600 K": 9e+20, "900 K": 1e+21}, "seebeck_coefficient_at_that_power_factor_microvolt_per_K": {"300 K": -79, "600 K": -134, "900 K": -162}, "with_a_coefficient_of_at_least_100_microvolt_per_K": {"highest_power_factor_over_relaxation_time_1e10_W_per_m_K2_s": {"300 K": 18}, "doping_at_that_power_factor_per_cm3": {"300 K": 5e+20}, "seebeck_coefficient_at_that_power_factor_microvolt_per_K": {"300 K": -101}}, "gap_of_these_bands_eV": 1.28}, "structure": {"cell": {"a": 14.236, "b": 4.257, "c": 6.76, "beta": 100.94}, "sites": [["La", "8f", 0.1474, 0.2162, 0.148], ["N", "8f", 0.2226, 0.3677, 0.5305], ["Se", "4e", 0, 0.7237, 0.25]], "relaxed_in": "r²SCAN", "starting_structure": "a calculated one from the Alexandria database"}, "ground_state": {"method": "r²SCAN", "program": "dft", "energy_above_hull_meV_per_atom": 0, "magnetic_order": "none"}, "notes_on_the_results": {"notes": ["The bands are r²SCAN's, corrected by a fit to HSE06's own levels at 40 k-points. Near the edges the fit misses a point that is left out of it by about 7 meV, on average.", "The bands have a gap of 1.28 eV, against a gap of 0.86 eV in r²SCAN with spin–orbit coupling. HSE06 places f bands only roughly, so these results would be unreliable if the narrow f bands of La lay near a band edge, which this calculation doesn't tell.", "Within 0.3 eV of their bottom, the conduction bands have minima at the zone-boundary point k = (1, 0, 0) (one valley), at a point near k = (0, 0.54, 0) (2 valleys, 0.11 eV higher), at Γ (one valley, 0.18 eV higher), at the zone-boundary point k = (0.5, 0.5, 0) (2 valleys, 0.20 eV higher) and further off at other points. Here k is in the reciprocal axes of the conventional cell. Valleys with a barrier of under 15 meV between them count as one.", "The undoped crystal's own electrons and holes change the coefficient by 10 μV/K or more up to 10¹⁸ per cm³ at 900 K, and the second set's often at heavier doping and lower temperature too. Those values hang on the gap, and on giving electrons and holes the same relaxation time.", "The undoped values hang on the gap, and the coefficient above all on the assumption that electrons and holes have the same relaxation time. At 900 K the two sets disagree even in its sign, so the bands alone don't settle it. At 900 K they hold only for a perfect crystal, since a real one's defects can outnumber so few carriers. At 300 and 600 K the gap is too wide for the sums to give them.", "The highest power factor is sought among the dopings of 10¹⁷ to 10²¹ per cm³ that give the coefficient the carriers' own sign, and leave the Fermi level within 0.5 eV of the gap. At 300 K its coefficient is under 100 μV/K in size, so the carriers' own conduction of heat would leave a poor thermoelectric.", "The remaining notes are on the crystal's structure and ground state.", "At its size, the gap in r²SCAN is typically 20 to 40% too narrow, by our tests, and can be under half the real one."]}, "run_times": {"this_property": ["r²SCAN+SOC single point with band energies, 8 runs (10 atoms, 120 k-points): from 15 s (bands at 9 k-points) to 34 s (bands at 135 k-points) on 16 vCPUs (AMD EPYC), summing to 3.3 min.", "Gaussian-process model of a hybrid's correction to the bands, 3 runs: 2 s each on 4 vCPUs (AMD EPYC), summing to 6 s.", "HSE06+SOC single point with band energies, 2 runs (10 atoms, 25 k-points, light settings): 81 s (bands at 18 k-points) and 2.7 min (bands at 13 k-points) on 16 vCPUs.", "BoltzTraP2, band interpolation and Boltzmann transport (10 atoms, 5 bands, 507 irreducible k-points): 6 s on 4 vCPUs (AMD EPYC).", "BoltzTraP2, band interpolation and search for valleys (10 atoms, 5 bands, 507 irreducible k-points): 5 s on 4 vCPUs (AMD EPYC).", "Together these used 2.0 vCPU-hours."]}}